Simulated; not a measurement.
{"step": "CH3Cl* → CH3* + Cl*", "face": "CsCl-type RuSi(110)", "about": "Part of a network of reactions for the thermal atomic layer deposition of RuSi on itself. The slab was cut from the crystal at rev-vdW-DF2's lattice (a = 2.931 Å), and is 6.3 Å thick, with its lowest 50% of atoms held and Ru and Si outermost. In rev-vdW-DF2 it had the lowest surface energy of 8 endings of 5 low-index faces that aren't polar, each in its smallest cell, at chemical potentials midway between those of the film's equilibria with its two neighbouring solids. In rev-vdW-DF2's tests of this slab with Cl, CO and an adatom, a finer k-mesh than the energies' moved an energy of adsorption by up to 0.03 eV (1.5%), a wider cell (where the site was the same) by 0.02 eV (1.1%), and more held layers by 0.04 eV (2.2%), where the percentages are of those energies' mean size. The film is taken to be this form of the crystal, though it may grow in another, or be amorphous.", "method": "Plane-wave PAW DFT in our DFT code. rev-vdW-DF2 made the structures and vibrations, from starts that learned potentials proposed, and r²SCAN+rVV10, optB88-vdW and RPBE are single points on those structures. optB88-vdW is close kin to rev-vdW-DF2, so their agreement shows little, and RPBE has no dispersion, so it binds large fragments too weakly. A star marks what is adsorbed. Each fragment is alone in its cell on a clean face, where a film that grows is crowded and rough. Energies are electronic, with no zero-point energy unless they say so. The slab is Ru32Si32, with its lowest 32 atoms held, in a cell of 0.97 nm² by 22.5 Å, with a dipole correction. Its k-mesh is 2×2 shifted for structures and 3×3 for energies, which are extrapolated from a Gaussian smearing of 0.2 eV. Each energy had a search for lower electronic states. rev-vdW-DF2's also tested for a magnet, and the other methods have spin only where it found one. Wavenumbers are with the slab held still, so by the reduced mass the stretch of a bond to one of its atoms is too low, by up to about half where that atom is much the lighter. Reactants and products are each at their lowest found, and apart, from runs that aren't among those timed here. Free molecules and solids were relaxed in rev-vdW-DF2 too, in cells and meshes of their own, and each method has one cutoff for them and the slab. Atoms count as bonded within 1.22 times the sum of their covalent radii plus 0.1 Å, and hollows of different stacking aren't told apart.", "search": "The learned potential PET-MAD began 18 scans and 40 guesses with the bonds half made, and refined the lowest, which it also tried at 24 other places. Another learned potential climbed from 32 copies of the lowest tops. DFT tried 3 of the lowest paths, and a lower one may exist. Moves between sites and conformers are taken to be faster than the step. One calculator jumped between all these structures, which is the likely cause of any warning on its trajectory's energy.", "known_errors": ["Against 15 barriers of small molecules on Ru, Rh, Ir and NiAl, derived from measurements (three are those of functionals that match molecular beams, one of them RPBE), the mean absolute error was 0.41 eV (46% of the mean size) in rev-vdW-DF2, 0.50 (55%) in r²SCAN+rVV10, 0.35 (39%) in optB88-vdW and 0.16 (18%) in RPBE. On average rev-vdW-DF2 put the 7 from the gas 0.56 eV (77%) too low, the 5 splittings on the surface 0.29 eV (31%) too low and the 3 recombinations 0.28 eV (22%) too high. In rev-vdW-DF2, 29 differences between them of over 0.2 eV (0.87 on average) were 58% off, and 86% had the right sign. So rev-vdW-DF2 missed our pass mark (0.2 eV and 25%, with differences under 50% off and 85% right in sign). RPBE met it. Trends between faces are barely tested. No measured case had a halogen, a precursor or a large ligand, or was on Mo or a silicide.", "A random 162 steps were searched again on PET-MAD alone, about three times as hard and from another seed. In rev-vdW-DF2 its top was over 0.1 eV lower (about 14% of a typical barrier) in 24, and that much higher in 11. Only 10 of the lower ones were converged saddles that lead to the products, and those were at most 0.5 eV lower.", "As a test of the program alone, VASP made r²SCAN+rVV10 single points on the same structures for 1099 steps of smaller fragments without spin. Its barriers differed from our DFT code's by a mean 0.004 eV (0.6% of their mean size), and by at most 0.03."], "outcome": "The top is a saddle that was converged on DFT's forces, with a negative curvature along its mode. DFT relaxations from its two sides gave the structures before and after it. Those could stop at 0.05 eV/Å, so either may be a shelf and no true minimum.", "top_above_the_reactants_eV": {"rev-vdW-DF2": 1.22, "r²SCAN+rVV10": 1.21, "optB88-vdW": 1.16, "RPBE": 1.27, "range": "0.11 eV, 9% of their mean size (0.06 eV without RPBE)"}, "top_above_the_free_molecule_eV": {"rev-vdW-DF2": 0.74, "r²SCAN+rVV10": 0.63, "optB88-vdW": 0.67, "RPBE": 1.4, "range": "0.77 eV, 90% of their mean size (0.11 eV without RPBE)", "signs": "agree"}, "reaction_energy_eV": {"rev-vdW-DF2": -0.51, "r²SCAN+rVV10": -0.5, "optB88-vdW": -0.5, "RPBE": -0.35, "range": "0.16 eV, 34% of their mean size (0.01 eV without RPBE)", "signs": "agree"}, "rates": {"about": "By transition-state theory, at kT/h over the highest in free energy of the top and the two sides, with no tunnelling, diffusion or count of equivalent paths. Where two fragments meet, a constant is per site, and is to be multiplied by both coverages. The adsorbate's atoms vibrate harmonically on a rigid slab, with imaginary modes and those under 50 cm⁻¹ raised to that, which understates the entropy of what is loosely bound.", "°C": [200, 300, 400], "forward": {"rev-vdW-DF2_zero_point_change_to_the_top_eV": -0.12, "rev-vdW-DF2_prefactor_over_the_top_at_300_°C_per_s": "1.1e+13", "log10_rate_constant_per_s": {"rev-vdW-DF2": [1.2, 3.3, 4.9], "r²SCAN+rVV10": [1.3, 3.4, 4.9], "optB88-vdW": [1.8, 3.8, 5.3], "RPBE": [0.7, 2.9, 4.5], "range": [1.1, 0.9, 0.8], "range_without_RPBE": [0.6, 0.5, 0.4]}}, "backward": {"rev-vdW-DF2_zero_point_change_to_the_top_eV": -0.05, "rev-vdW-DF2_prefactor_over_the_top_at_300_°C_per_s": "8.4e+12", "log10_rate_constant_per_s": {"rev-vdW-DF2": [-5.0, -1.8, 0.4], "r²SCAN+rVV10": [-4.8, -1.6, 0.6], "optB88-vdW": [-4.3, -1.2, 0.9], "RPBE": [-3.8, -0.8, 1.3], "range": [1.2, 1.0, 0.9], "range_without_RPBE": [0.7, 0.6, 0.5]}}, "from_the_gas": {"about": "Of an ideal gas that is trapped at every collision, and then either leaves or takes this step, on 15 sites a nm².", "collisions_per_site_and_s_at_10_Pa": [11000.0, 10000.0, 9500.0], "log10_chance_per_collision": {"rev-vdW-DF2": [-9.5, -8.0, -6.9], "r²SCAN+rVV10": [-8.3, -7.0, -6.1], "optB88-vdW": [-8.8, -7.4, -6.4], "RPBE": [-16.5, -13.8, -11.9], "range": [8.2, 6.8, 5.8], "range_without_RPBE": [1.2, 1.0, 0.8]}}}, "in_rev-vdW-DF2": {"apart": {"CH3Cl*": "Cl to 1 Ru", "CH3*": "C to 1 Ru", "Cl*": "Cl to 2 Ru"}, "along_the_path": {"before": {"eV_against_the_top_on_the_structures_mesh": -1.2, "parting_C1–Cl5_Å": 1.82, "bonded": "Cl to 1 Ru"}, "top": {"eV_against_the_top_on_the_structures_mesh": 0.0, "parting_C1–Cl5_Å": 2.61, "bonded": "Cl to 1 Ru"}, "after": {"eV_against_the_top_on_the_structures_mesh": -1.74, "parting_C1–Cl5_Å": 4.11, "bonded": "C to 1 Ru; Cl to 1 Ru"}}, "at_the_top": {"bonds_to_the_slab_Å": {"Cl5–Ru(s)": [2.38]}, "own_bonds_Å": {"C1–H2": 1.09, "C1–H3": 1.09, "C1–H4": 1.09}, "bader_charge_e": -0.33, "bader_charges_e": {"C1": -0.07, "H2": 0.07, "H3": 0.07, "H4": 0.04, "Cl5": -0.44}, "work_function_eV": {"clean": 5.14, "with_it": 4.98}, "d_band_centre_of_the_bonded_atoms_when_clean_eV": -1.33, "moment_of_the_cell_μB": 0.38, "largest_move_of_a_slab_atom_Å": 0.09, "wavenumbers_cm-1": "357i 38 69 78 96 153 241 428 556 847 1354 1354 2997 3158 3214", "structure_Å": "C1 0.00 0.00 3.02; H2 0.30 0.94 3.47; H3 -0.79 -0.58 3.48; H4 0.75 -0.54 2.44; Cl5 -2.04 1.44 2.27; Ru(s) -2.44 1.71 -0.06"}}, "notes": ["In RPBE the reactant lies above the free molecule at this structure, so that method's rates here mean little.", "No barrier was sought between the gas and its adsorbed state."], "run_times": ["a search for a fragment's poses with the learned potential PET-MAD (69 atoms): 115 s on 16 vCPUs (Intel Xeon).", "a search for a step's saddles with the learned potential PET-MAD (69 atoms): 834 s on 16 vCPUs (AMD EPYC).", "rev-vdW-DF2 search for a saddle and its ends in our DFT code, with the learned potential PET-MAD choosing the steps, 2 runs (69 atoms): 519 to 544 s each on 16 vCPUs (AMD EPYC).", "rev-vdW-DF2 relaxation of a slab in our DFT code (64 atoms): 22 s on 16 vCPUs (AMD EPYC).", "rev-vdW-DF2 single point on a slab in our DFT code, with a search for lower electronic states, 3 runs (64 to 69 atoms): 13 to 393 s each on 16 vCPUs (AMD EPYC).", "r²SCAN+rVV10 single point on a slab in our DFT code, with a search for lower electronic states, 2 runs (64 to 69 atoms): 57 to 309 s each on 16 vCPUs (AMD EPYC).", "optB88-vdW single point on a slab in our DFT code, with a search for lower electronic states, 2 runs (64 to 69 atoms): 25 to 174 s each on 16 vCPUs (AMD EPYC).", "RPBE single point on a slab in our DFT code, with a search for lower electronic states, 2 runs (64 to 69 atoms): 15 to 206 s each on 16 vCPUs (AMD EPYC).", "searches for saddles and their ends with a learned potential, and not DFT (69 atoms): 39 s on one shared H100.", "rev-vdW-DF2 force constants of an adsorbate by finite differences in our DFT code (69 atoms): 384 s on 16 vCPUs (AMD EPYC)."]}